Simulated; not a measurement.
{"formula": "CaV2O5", "space_group": "Cmcm", "property": "orbital make-up of the electronic states", "method": {"name": "r²SCAN+U (U = 1 eV on V), with Löwdin's projections of the states", "program": "our DFT code", "known_error": "In our tests on eleven compounds of Cr to Ni, VASP's U, which acts on other orbitals than our DFT code's, gave the d states 1 to 9 points more of the valence edge, in one made the lowest empty state another band's, and moved the d states' centre up by up to 0.4 eV and the anion's p down by up to 0.6 in the five where those were compared, while another choice of orbitals often changes a share by 10 to 60% of itself."}, "notes": ["Our DFT code projects the states on free atoms' orbitals, made orthogonal by Löwdin's method, and our own script averages over energy, so counts and shares are approximate.", "A shell's centre is the mean energy of the middle 80% of its filled states, over all its element's atoms, and its marks are the means around their 10% and 90% points. Its count includes its share of the bonds, so a formally empty shell has one too.", "What a shell has below the lowest energy that is counted, as in the 2s bands of N, O and F, is left out, so its count can be short.", "Energies are from the valence-band top, and states are counted down to −12 eV. A shell may have gaps between its marks, so its centre is a mean and needn't be a level. Weight in a distant band can pull a mark far out, and the centre too.", "The U lowers the filled states of the shell that it acts on and raises the empty ones, so these figures depend on its size.", "The shares of the highest filled and the lowest empty state are means over any states that are degenerate with them. Those within 0.3 eV can differ, since a flatter band nearby can outweigh that state.", "The rest of the states lies in shells that aren't named, such as most elements' outer s, or in no orbital, as between the atoms. Most metals' empty p shells aren't projected on, so their neighbours' counts and shares take in part of that weight.", "The empty d shell of Ca is projected on for the shares, and not for the counts.", "The d shell of Ca is wide enough to take in part of the neighbours' states, so its weight in the filled states can be too high.", "The remaining notes are on the crystal's structure and ground state.", "r²SCAN+U can choose the wrong magnetic order, or give one to a crystal that really has none.", "A U can give moments to a compound with one d electron that really has none, as it does the metal SrVO₃, and VO₂, whose ions really pair."], "caution": "The crystal's structure or ground state is in some doubt; see the notes after the results.", "values": {"filled_shells": {"V 3d": {"electrons_per_atom": 3.0, "centre_eV": -3.6, "lower_mark_eV": -5.6, "upper_mark_eV": -0.2}, "O 2p": {"electrons_per_atom": 4.9, "centre_eV": -4.0, "lower_mark_eV": -5.5, "upper_mark_eV": -2.6}}, "shares_within_0.3_eV_of_the_valence_band_top_percent": {"V 3d": 77, "O 2p": 20, "the rest": 2}, "shares_within_0.3_eV_of_the_conduction_band_bottom_percent": {"V 3d": 73, "O 2p": 19, "Ca 3d": 4, "the rest": 5}, "shares_of_the_highest_filled_state_percent": {"V 3d": 75, "O 2p": 22, "the rest": 2}, "shares_of_the_lowest_empty_state_percent": {"V 3d": 72, "O 2p": 19, "Ca 3d": 4, "the rest": 5}}, "structure": {"cell": {"a": 3.744, "b": 11.037, "c": 11.163}, "sites": [["Ca", "4c", 0, 0.1016, 0.25], ["V", "8f", 0, 0.203, 0.5962], ["O", "4c", 0, 0.7126, 0.25], ["O", "8f", 0, 0.0577, 0.6181], ["O", "8f", 0, 0.2389, 0.0749]], "relaxed_in": "r²SCAN+U (U = 1 eV on V)", "starting_structure": "a calculated one from the Alexandria database"}, "ground_state": {"method": "r²SCAN+U", "program": "our DFT code", "energy_above_hull_meV_per_atom": 67, "magnetic_order": "antiferromagnetic"}, "notes_on_the_results": {"notes": ["The remaining notes are on the crystal's structure and ground state.", "The crystal lies 67 meV per atom above another structure of this formula, one from the Materials Project in space group Pmmn.", "The electrons with a U may settle in several states, and this is the lowest that a search found in this cell."]}, "run_times": {"this_property": ["Our DFT code, r²SCAN+U single point with density of states, 2 runs (16 atoms, 147 k-points, 1,280-point k-mesh for the density of states, spin-polarised): 73 to 84 s each on 16 vCPUs (AMD EPYC).", "Of these, the runs added for the analysis of the shells (methods run: r²SCAN+U) used 19 vCPU-minutes.", "Of these, the runs added for the analysis of the band edges (methods run: r²SCAN+U) used 22 vCPU-minutes.", "A calculation may also rest on runs that weren't added for it."]}}